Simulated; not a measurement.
{"formula": "Sr2HfPt4Ga3", "space_group": "P-4m2", "property": "orbital make-up of the electronic states", "method": {"name": "r²SCAN, with Löwdin's projections of the states", "program": "our DFT code", "known_error": "In our tests on 61 crystals, our DFT code and VASP agreed within 0.05 eV on a centre and 1 point on a share nine times in ten, but another choice of orbitals often changes a share by 10 to 60% of itself, and typically moves a centre by 0.1 eV, or by 0.3 for an early metal's d and 0.7 for a metal's p."}, "notes": ["Our DFT code projects the states on free atoms' orbitals, made orthogonal by Löwdin's method, and our own script averages over energy, so counts and shares are approximate.", "A shell's centre is the mean energy of the middle 80% of its filled states, over all its element's atoms, and its marks are the means around their 10% and 90% points. Its count includes its share of the bonds, so a formally empty shell has one too.", "Energies are from the Fermi level, and states are counted down to −12 eV, or −17 for Hf 5d, Ga 4s and Ga 4p. A shell may have gaps between its marks, so its centre is a mean and needn't be a level. Weight in a distant band can pull a mark far out, and the centre too.", "Densities of states are of both spins, and are converged to about 5%, except beside narrow peaks and in dips. Those at the Fermi level are averaged over about 0.1 eV, so beside a steep edge they take in its tail.", "The rest of the states lies in shells that aren't named, such as most elements' outer s, or in no orbital, as between the atoms. Most metals' empty p shells aren't projected on, so their neighbours' counts and shares take in part of that weight.", "The empty d shell of Sr is projected on for the shares, and not for the counts.", "The d shell of Sr is wide enough to take in part of the neighbours' states, so its weight at the Fermi level can be too high.", "These states are calculated without spin–orbit coupling, which would split Hf 5d and Pt 5d."], "values": {"filled_shells": {"Hf 5d": {"electrons_per_atom": 2.9, "centre_eV": -2.96, "lower_mark_eV": -5.7, "upper_mark_eV": -0.3}, "Pt 5d": {"electrons_per_atom": 9.0, "centre_eV": -3.76, "lower_mark_eV": -5.1, "upper_mark_eV": -2.3}, "Ga 4s": {"electrons_per_atom": 1.3, "centre_eV": -6.86, "lower_mark_eV": -8.7, "upper_mark_eV": -1.7}, "Ga 4p": {"electrons_per_atom": 2.4, "centre_eV": -3.24, "lower_mark_eV": -5.8, "upper_mark_eV": -0.4}}, "states_at_the_fermi_level_per_eV_per_atom": 0.65, "mean_states_per_eV_per_atom_in_ranges_from_the_fermi_level": {"−1.5 to 0 eV": 0.4, "−0.3 to 0 eV": 0.52, "0 to 0.3 eV": 0.59, "0 to 1.5 eV": 0.53}, "shares_at_the_fermi_level_percent": {"Pt 5d": 28, "Ga 4p": 28, "Hf 5d": 17, "Sr 4d": 15, "Ga 4s": 2, "the rest": 10}, "states_at_the_fermi_level_per_eV_per_atom_of_its_element": {"Sr 4d": 0.49, "Hf 5d": 1.12, "Pt 5d": 0.46, "Ga 4s": 0.045, "Ga 4p": 0.6}}, "structure": {"cell": {"a": 4.299, "c": 11.034}, "sites": [["Sr", "2g", 0, 0.5, 0.2652], ["Hf", "1a", 0, 0, 0], ["Pt", "1c", 0.5, 0.5, 0.5], ["Pt", "1d", 0, 0, 0.5], ["Pt", "2g", 0, 0.5, 0.8571], ["Ga", "1b", 0.5, 0.5, 0], ["Ga", "2g", 0, 0.5, 0.6233]], "relaxed_in": "r²SCAN", "starting_structure": "a calculated one from the Alexandria database"}, "ground_state": {"method": "r²SCAN", "program": "our DFT code", "energy_above_hull_meV_per_atom": 46, "magnetic_order": "none"}, "notes_on_the_results": {"notes": ["Within 1.5 eV of the Fermi level the density of states, per eV and atom and averaged over about 0.1 eV, is highest (0.82) at +0.80 eV. It stays above half of that from −0.33 to +1.03 eV. Within 1.5 eV of the Fermi level it is lowest (0.20) at −1.40 eV."]}, "run_times": {"this_property": ["Our DFT code, r²SCAN single point with density of states, 2 runs (10 atoms, 256 k-points, 1,350-point k-mesh for the density of states): 34 to 41 s each on 16 vCPUs (AMD EPYC).", "Of these, the runs added for the analysis of the shells (methods run: r²SCAN) used 11 vCPU-minutes.", "Of these, the runs added for the analysis of the Fermi level (methods run: r²SCAN) used 9.1 vCPU-minutes.", "A calculation may also rest on runs that weren't added for it."]}}